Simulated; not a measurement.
{"formula": "Mg5Pt4Zn4", "space_group": "I4/m", "property": "orbital make-up of the electronic states", "method": {"name": "r²SCAN, with Löwdin's projections of the states", "program": "our DFT code", "known_error": "In our tests on 61 crystals, our DFT code and VASP agreed within 0.05 eV on a centre and 1 point on a share nine times in ten, but another choice of orbitals often changes a share by 10 to 60% of itself, and typically moves a centre by 0.1 eV, or by 0.3 for an early metal's d and 0.7 for a metal's p."}, "notes": ["Our DFT code projects the states on free atoms' orbitals, made orthogonal by Löwdin's method, and our own script averages over energy, so counts and shares are approximate.", "A shell's centre is the mean energy of the middle 80% of its filled states, over all its element's atoms, and its marks are the means around their 10% and 90% points. Its count includes its share of the bonds, so a formally empty shell has one too.", "In our tests against measurement (in arXiv:1505.05245 and arXiv:2007.11150), r²SCAN put the d states of Zn and Cd 1.6 to 3.2 eV too high.", "Energies are from the Fermi level, and states are counted down to −12 eV, or −17 for Zn 3d. A shell may have gaps between its marks, so its centre is a mean and needn't be a level. Weight in a distant band can pull a mark far out, and the centre too.", "Densities of states are of both spins, and are converged to about 5%, except beside narrow peaks and in dips. Those at the Fermi level are averaged over about 0.1 eV, so beside a steep edge they take in its tail.", "These states are calculated without spin–orbit coupling, which would split Pt 5d."], "caution": "Some of these results are doubtful; see the notes after them.", "values": {"filled_shells": {"Pt 5d": {"electrons_per_atom": 9.5, "centre_eV": -3.41, "lower_mark_eV": -4.8, "upper_mark_eV": -2.4}, "Zn 3d": {"electrons_per_atom": 10.0, "centre_eV": -7.59, "lower_mark_eV": -8.0, "upper_mark_eV": -7.0}}, "states_at_the_fermi_level_per_eV_per_atom": 0.27, "mean_states_per_eV_per_atom_in_ranges_from_the_fermi_level": {"−1.5 to 0 eV": 0.28, "−0.3 to 0 eV": 0.26, "0 to 0.3 eV": 0.31, "0 to 1.5 eV": 0.27}, "shares_at_the_fermi_level_percent": {"Pt 5d": 14, "Zn 3d": 1, "the rest": 85}, "states_at_the_fermi_level_per_eV_per_atom_of_its_element": {"Pt 5d": 0.12, "Zn 3d": 0.007}}, "structure": {"cell": {"a": 10.502, "c": 3.952}, "sites": [["Mg", "2a", 0, 0, 0], ["Mg", "8h", 0.293, 0.369, 0], ["Pt", "8h", 0.0586, 0.2416, 0], ["Zn", "8h", 0.1065, 0.5797, 0]], "relaxed_in": "r²SCAN", "starting_structure": "a calculated one from the Alexandria database"}, "ground_state": {"method": "r²SCAN", "program": "our DFT code", "energy_above_hull_meV_per_atom": 37, "magnetic_order": "none"}, "notes_on_the_results": {"notes": ["Within 1.5 eV of the Fermi level the density of states, per eV and atom and averaged over about 0.1 eV, is highest (0.34) at +0.25 eV. Within 1.5 eV of the Fermi level it is lowest (0.22) at +1.05 eV.", "The rest of the states lies in shells that aren't named, such as most elements' outer s, or in no orbital, as between the atoms. At the Fermi level it is so large that the named shells are a poor description. Most metals' empty p shells aren't projected on, so their neighbours' counts and shares take in part of that weight."]}, "run_times": {"this_property": ["Our DFT code, r²SCAN single point with density of states (13 atoms, 10×10×10 k-mesh, 18×18×18 k-mesh for the density of states): 88 s on 16 vCPUs (AMD EPYC)."]}}